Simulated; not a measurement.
{"formula": "CaMn2Si4O12", "space_group": "P1", "property": "magnetic ground state among collinear orders", "method": {"name": "r²SCAN+U (U = 1.7 eV on Mn)", "program": "dft", "known_error": "On oxides and halides with a U in our tests, it told rightly whether a magnet has a net moment or is an antiferromagnet in 158 of 184, missed measured ordered moments by 0.3 μB on average, and gave an order to 10 of 11 that really have none. Its competing phases and elements may have used any of our builds. Put on one zero, their energies agreed within 0.13 meV per atom in nine of ten, but about one magnetic run in fifty ended in another state."}, "notes": ["The moments are spins alone, and a site's is that within a sphere whose radius is about 0.4 of its atom's shortest bond.", "A label such as Mn2 counts that element's sites, in the structure's order.", "In our tests on oxides, the gap in r²SCAN with a U missed measured ones by 0.5 eV on average, and was about as often too wide as too narrow.", "With a U, an order of the d orbitals can distort a crystal far more than it really does."], "caution": "Some of these results are doubtful; see the notes after them.", "structure": {"cell": {"a": 6.763, "b": 7.333, "c": 9.179, "alpha": 102.04, "beta": 101.83, "gamma": 95.33}, "sites": [["Ca", "1a", 0, 0, 0], ["Ca", "1a", 0.002, 0.4996, 0.4997], ["Mn", "1a", 0.5767, 0.2062, 0.7963], ["Mn", "1a", 0.5775, 0.7065, 0.2982], ["Mn", "1a", 0.7794, 0.3522, 0.1401], ["Mn", "1a", 0.7804, 0.8522, 0.6395], ["Si", "1a", 0.0735, 0.737, 0.2396], ["Si", "1a", 0.0749, 0.2375, 0.7405], ["Si", "1a", 0.3101, 0.3167, 0.2074], ["Si", "1a", 0.3111, 0.8163, 0.7081], ["Si", "1a", 0.4882, 0.9674, 0.0495], ["Si", "1a", 0.4885, 0.4673, 0.5479], ["Si", "1a", 0.8925, 0.5745, 0.8908], ["Si", "1a", 0.8939, 0.075, 0.3923], ["O", "1a", 0.0184, 0.9544, 0.2806], ["O", "1a", 0.0201, 0.4551, 0.7808], ["O", "1a", 0.0443, 0.6987, 0.0522], ["O", "1a", 0.0473, 0.1983, 0.5532], ["O", "1a", 0.0793, 0.3118, 0.1182], ["O", "1a", 0.0804, 0.811, 0.619], ["O", "1a", 0.292, 0.7185, 0.3291], ["O", "1a", 0.2939, 0.2191, 0.8299], ["O", "1a", 0.3213, 0.3564, 0.3919], ["O", "1a", 0.3232, 0.8557, 0.8926], ["O", "1a", 0.3528, 0.0969, 0.1467], ["O", "1a", 0.355, 0.597, 0.6468], ["O", "1a", 0.4943, 0.9548, 0.6796], ["O", "1a", 0.4947, 0.4539, 0.1796], ["O", "1a", 0.5986, 0.8266, 0.137], ["O", "1a", 0.6016, 0.3273, 0.6342], ["O", "1a", 0.6584, 0.6105, 0.501], ["O", "1a", 0.6598, 0.1097, 0.0039], ["O", "1a", 0.7305, 0.4328, 0.9403], ["O", "1a", 0.7325, 0.9331, 0.4427], ["O", "1a", 0.8039, 0.2385, 0.3166], ["O", "1a", 0.8036, 0.7386, 0.8144], ["O", "1a", 0.8913, 0.5957, 0.2711], ["O", "1a", 0.8919, 0.097, 0.7719]], "relaxed_in": "r²SCAN+U (U = 1.7 eV on Mn)", "starting_structure": "a calculated one from the Alexandria database"}, "values": {"magnetic_order": "antiferromagnetic", "kind_of_order_is_decided_in_this_method": false, "net_moment_μB_per_formula_unit": 0.0, "site_moments_μB": {"Mn2": [3.32, -3.32], "Mn1": [3.33, -3.33], "Mn3": [3.36, -3.36], "Mn4": [3.37, -3.37], "O6": [0.05, -0.05], "O5": [0.05, -0.05], "O8": [0.06, -0.06], "O7": [0.06, -0.06]}, "list_of_orders": [{"order": "parallel spins", "energy_meV_per_magnetic_atom": 0}, {"order": "spins opposed in none of the Mn–Mn pairs at 3.17 Å and half at 5.44 Å", "energy_meV_per_magnetic_atom": 1.7}, {"order": "spins opposed in half of the Mn–Mn pairs at 3.17 Å and none at 5.44 Å", "energy_meV_per_magnetic_atom": 2.9}, {"order": "the ground state's order (spins opposed in 1/4 of the Mn–Mn pairs at 3.17 Å and half at 5.44 Å)", "energy_meV_per_magnetic_atom": 3.1}, {"order": "spins opposed in all of the Mn–Mn pairs at 3.17 Å and none at 5.44 Å", "energy_meV_per_magnetic_atom": 5.3}]}, "ground_state": {"method": "r²SCAN+U", "program": "dft", "energy_above_hull_meV_per_atom": 51}, "notes_on_the_results": {"notes": ["The lowest orders lie so close that the rougher and the final runs rank them differently, so the kind of order isn't decided.", "By their coarse meshes of k-points, the list's energies can be several meV off.", "The crystal's relaxation began in space group C2 with 19 atoms in the primitive cell, and didn't keep that symmetry.", "Spins are opposed in all of the Mn2–Mn4 pairs at 3.07 Å and in none of the Mn1–Mn3 pairs at 3.09 Å. The spins form (101) layers 2.4 Å apart, two up and two down.", "This is the lowest state found from 12 collinear starts. The list's distances and energies, per Mn, are from rougher runs with fewer k-points, on the structure to which parallel spins first relaxed. With the two compared states relaxed and with the full k-points, this state lies 1.6 meV per Mn below parallel spins. The list leaves out further states, from +3.4 up.", "Parallel spins gain 3.9 meV per Mn when they are relaxed from this order's own structure. The comparison of the orders is with that state.", "The electrons with a U may settle in several states, and this is the lowest that a search found in this cell. The orbitals with a U have less symmetry than the starting structure, and the atoms were free to follow."]}}